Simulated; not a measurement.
{"material": "Fm-3m VN(100) on Pm-3n Nb₃Au(110)", "family": "joints between two conductors", "design": {"substrate": "Nb3Au", "film": "VN", "fit": 1}, "method": "One abrupt interface between two stoichiometric slabs in vacuum, at 0 K, with the film strained to the substrate. Indices are on the axes of each space group's standard setting. Each crystal was relaxed beforehand in r²SCAN+rVV10 in VASP. The learned potential PET-MAD ranked its faces and endings, and with D3 chose the arrangement, and but for magnetic metals and some other magnets set the film's thinning and inner displacements and each slab's far face, which DFT holds as they are. r²SCAN+rVV10 in our DFT code (PAW, 480 eV, dipole correction) relaxed up to 6 Å on each side of the interface, and the same atoms of each slab alone, for up to three pairs of endings. The values are those of the pair with the highest work of separation less the cost of its two cuts, which is the potential's less what the bare slabs gain in DFT.", "check_against_measurements": {"summary": "The works were compared with published values for 30 pairs. The 6 pairs of solid elements, whose values rest on estimated surface energies, were 0.27 J/m² off (root mean square), but the 24 of a metal on a carbide, nitride or boride, mostly measured as liquid drops and then raised by 28% (the median by which the solid metals' calculated surface energies exceed their liquids' measured surface tensions), were 1.3 J/m² too high on average, and their differences hardly beat predicting none (1.15 against 1.26 J/m²). The work functions of 41 faces, nearly all of elements, were 0.31 eV off, and 0.11 eV too low on average. Works between other compounds, and the distance, are unchecked. About a fifth of the library was added after this comparison: most of its magnets, ordered alloys and semimetals, every crystal of over 24 atoms, and those with Pr, Nd or a noble gas.", "properties": {"work of separation": {"bar": "missed, with an error in a change of 1.18 J/m², against a bar of 0.45 and 1.44 for predicting no change", "least_change_taken_as_resolved": "1.45 J/m²"}, "contact potential": {"bar": "missed, with an error in a change of 0.41 eV, against a bar of 0.30 and 0.82 for predicting no change", "least_change_taken_as_resolved": "0.45 eV"}}}, "warnings": ["VN is taken to have no magnetic order, and so has no spin here, whether or not r²SCAN would give it a moment.", "Nothing tests how far the two crystals would react in time, or whether this interface could be grown. Other faces, endings or oxygen contents can give very different values."], "caution": "Some of these results are doubtful; see the notes after them.", "substrate": {"formula": "Nb3Au", "space_group": "Pm-3n", "lattice_lengths_A": [5.203, 5.203, 5.203], "face": "(110)", "cells_in_the_ending": 1, "outer_planes_before_relaxing": "Nb₂, Nb₂ at 0.9 Å, Au₂ at 1.8 Å, Nb₂ at 2.8 Å", "on_the_relaxed_bare_face": "each element's outermost atom lies at a depth of 0.0 Å for Nb and 1.5 Å for Au", "bare_work_function_eV": 4.1}, "film": {"formula": "VN", "space_group": "Fm-3m", "lattice_lengths_A": [4.099, 4.099, 4.099], "face": "(100)", "cells_in_the_ending": 1, "outer_planes_before_relaxing": "VN, VN at 2.0 Å", "on_the_relaxed_bare_face": "each element's outermost atom lies at a depth of 0.0 Å for N and 0.3 Å for V", "note": "The lattice lengths are the unstrained crystal's, and the bare levels the strained film's.", "bare_work_function_eV": 3.68}, "fit": "9 cells of VN(100) on 2 of Nb₃Au(110), with [02-1] along [1-11], in 76.6 Å² and 172 atoms; the film is strained by +3.6% and −2.3% in the plane and −0.2% along its normal", "values": {"work_of_separation_J_per_m2": 3.9, "shortest_distance_across_A": 2.0, "contact_potential_eV": -0.42}, "standard_errors": {}, "definitions": {"work_of_separation_J_per_m2": "The energy to part the interface into two relaxed slabs, with the film still strained.", "shortest_distance_across_A": "The shortest distance between an atom of the substrate and one of the film.", "contact_potential_eV": "The film's work function less the substrate's, on the bare faces that join."}, "search": ["the learned potential PET-MAD, with D3's dispersion, relaxed 30 placings of 3 pairs of endings, and has a work of separation of 3.94 J/m² for this one", "Nb₃Au ends, before relaxing and in one cell of its face, in Nb₂, Nb₂ at 0.9 Å, Au₂ at 1.8 Å, Nb₂ at 2.8 Å", "VN ends, before relaxing and in one cell of its face, in VN, VN at 2.0 Å"], "other_endings": ["in the same DFT with Nb₃Au ending in Nb₂, Au₂ at 0.9 Å, Nb₂ at 1.8 Å, Nb₂ at 2.8 Å, which ranks 1.01 J/m² behind: contact potential −0.19 eV and work of separation 2.90 J/m², with a bare work function of 3.87 eV for Nb₃Au and N–Nb nearest across (its joined cell's furthest atom, of V, moved 0.30 Å)", "in the same DFT with Nb₃Au ending in Au, Nb₂ at 0.9 Å, Nb₂ at 1.8 Å, Nb₂ at 2.8 Å (the cut goes through a plane of Au₂, and leaves it partly filled, with Au), which ranks 1.31 J/m² behind: contact potential −0.74 eV and work of separation 2.61 J/m², with a bare work function of 4.42 eV for Nb₃Au and N–Nb nearest across (its joined cell's furthest atom, of Nb, moved 0.84 Å)"], "bonding": "shortest distance across 2.00 Å (N–Nb, the film's atom first); contacts within 1.17 times their covalent radii and 0.7 Å of both atoms' shortest: N–Nb 13.1 per nm² at 2.00–2.51 Å, V–Nb 5.2 per nm² at 2.55–2.79 Å", "structure": {"cell_A": [[5.203, 7.359, 0.0], [-5.203, 7.359, 0.0], [0.0, 0.0, 38.4]], "symbols": "Nb Nb Au Au Nb Nb Nb Nb Nb Nb Au Au Nb Nb Nb Nb Nb Nb Au Au Nb Nb Nb Nb Nb Nb Au Au Nb Nb Nb Nb Nb Nb Au Au Nb Nb Nb Nb Nb Nb Au Au Nb Nb Nb Nb Nb Nb Au Au Nb Nb Nb Nb Nb Nb Au Au Nb Nb Nb Nb V N V N V N V N V N V N V N V N V N V N V N V N V N V N V N V N V N V N V N V N V N V N V N V N V N V N V N V N V N V N V N V N V N V N V N V N V N V N V N V N V N V N V N V N V N V N V N V N V N V N V N V N V N V N", "substrate_atoms": 64, "positions_from_the_learned_potential_A": [[-2.59, 8.39, 6.52], [0.01, 2.64, 6.51], [0.0, 14.65, 7.18], [2.61, 3.74, 7.18], [2.6, 6.49, 8.09], [0.0, 4.54, 8.09], [-3.9, 9.2, 9.03], [-1.29, 9.2, 9.03], [2.61, 4.65, 9.88], [0.0, 6.39, 9.88], [0.0, 3.68, 10.84], [-2.6, 7.36, 10.84], [-2.6, 10.12, 11.75], [-0.0, 0.92, 11.75], [1.3, 5.52, 12.67], [3.9, 5.52, 12.67], [-2.6, 8.28, 13.59], [-0.0, 2.76, 13.59], [-0.0, 0.0, 14.51], [2.6, 3.68, 14.51], [2.59, 6.43, 15.5], [0.01, 4.61, 15.5], [1.25, 1.92, 16.34], [-1.31, 9.2, 16.3], [2.58, 4.48, 17.3], [0.0, 6.57, 17.29], [-0.07, 3.6, 18.23], [-2.68, 7.48, 18.07], [-2.91, 9.83, 19.4], [-0.12, 0.8, 19.44], [1.29, 5.53, 19.65], [-1.36, 12.48, 19.75], [2.61, 8.39, 6.52], [0.01, 9.99, 6.51], [0.0, 7.29, 7.18], [-2.6, 3.74, 7.18], [-2.6, 6.49, 8.09], [0.0, 11.9, 8.09], [1.31, 9.2, 9.03], [-1.29, 1.84, 9.03], [-2.6, 4.65, 9.88], [0.0, 13.75, 9.88], [0.0, 11.04, 10.84], [2.6, 7.36, 10.84], [2.6, 10.12, 11.75], [-0.0, 8.28, 11.75], [1.3, 12.88, 12.67], [-1.3, 5.52, 12.67], [2.6, 8.28, 13.59], [-0.0, 10.12, 13.59], [-0.0, 7.36, 14.51], [2.6, 11.04, 14.51], [-2.6, 6.42, 15.43], [-0.01, 11.98, 15.43], [1.34, 9.12, 16.34], [3.9, 9.2, 16.34], [-2.57, 4.58, 17.24], [-0.04, 13.83, 17.25], [0.06, 10.92, 18.07], [2.66, 7.45, 18.24], [2.71, 10.24, 19.43], [0.27, 8.57, 19.4], [1.29, 12.87, 19.71], [-1.25, 5.91, 19.74], [-3.44, 9.7, 31.65], [2.06, 4.39, 31.89], [-0.26, 2.75, 29.85], [-3.43, 9.7, 29.75], [-3.44, 9.7, 27.72], [-0.26, 2.75, 27.72], [-0.07, 2.73, 25.79], [-3.3, 9.56, 25.67], [-3.28, 9.66, 23.59], [-0.15, 2.67, 23.63], [-0.09, 2.78, 21.62], [-3.28, 9.61, 21.51], [-1.12, 11.34, 31.65], [-0.83, 13.38, 31.89], [2.06, 4.38, 29.85], [-1.12, 11.33, 29.75], [-1.13, 11.34, 27.72], [2.05, 4.39, 27.72], [2.1, 4.2, 25.78], [-1.06, 11.29, 25.69], [-1.1, 11.16, 23.63], [2.12, 4.34, 23.72], [2.08, 4.18, 21.78], [-1.08, 11.34, 21.64], [1.19, 12.97, 31.65], [-3.72, 7.66, 31.89], [-0.83, 13.38, 29.85], [1.19, 12.97, 29.75], [1.19, 12.97, 27.72], [-0.84, 13.38, 27.72], [-0.61, 13.38, 25.76], [1.35, 12.8, 25.74], [-3.85, 5.64, 23.77], [-0.71, 13.27, 23.76], [-0.57, 13.57, 21.85], [1.3, 12.87, 21.76], [-1.7, 7.25, 31.65], [-1.41, 9.29, 31.89], [-3.72, 7.65, 29.85], [-1.7, 7.24, 29.75], [-1.7, 7.25, 27.72], [-3.73, 7.66, 27.72], [-3.68, 7.46, 25.7], [-1.61, 7.15, 25.73], [-1.71, 7.13, 23.72], [-3.68, 7.64, 23.63], [-3.38, 7.61, 21.65], [-1.54, 7.07, 21.65], [0.61, 8.88, 31.65], [0.91, 10.93, 31.89], [-1.41, 9.29, 29.85], [0.61, 8.88, 29.75], [0.61, 8.88, 27.72], [-1.41, 9.29, 27.72], [-1.19, 9.23, 25.8], [0.74, 8.75, 25.64], [0.75, 8.83, 23.53], [-1.29, 9.15, 23.74], [-1.32, 9.23, 21.76], [0.63, 8.78, 21.49], [2.92, 10.52, 31.65], [-1.99, 5.21, 31.89], [0.9, 10.92, 29.85], [2.93, 10.52, 29.75], [2.92, 10.52, 27.72], [0.9, 10.93, 27.72], [0.9, 10.72, 25.78], [3.02, 10.38, 25.67], [2.99, 10.4, 23.6], [0.96, 10.85, 23.68], [0.8, 10.76, 21.69], [2.98, 10.3, 21.52], [0.03, 4.8, 31.65], [0.33, 6.84, 31.89], [-1.99, 5.2, 29.85], [0.04, 4.79, 29.75], [0.03, 4.79, 27.72], [-1.99, 5.2, 27.72], [-1.79, 4.94, 25.83], [0.15, 4.74, 25.65], [0.08, 4.69, 23.51], [-1.89, 5.1, 23.78], [-2.02, 4.82, 21.84], [0.05, 4.82, 21.44], [2.35, 6.43, 31.65], [2.64, 8.48, 31.89], [0.32, 6.83, 29.85], [2.35, 6.43, 29.75], [2.34, 6.43, 27.72], [0.32, 6.84, 27.72], [0.55, 6.76, 25.78], [2.5, 6.29, 25.66], [2.5, 6.39, 23.54], [0.43, 6.74, 23.72], [0.48, 6.84, 21.79], [2.54, 6.22, 21.45], [4.66, 8.07, 31.65], [-0.25, 2.75, 31.89], [2.64, 8.47, 29.85], [4.66, 8.06, 29.75], [4.66, 8.06, 27.72], [2.63, 8.47, 27.72], [2.71, 8.27, 25.79], [-0.46, 0.69, 25.67], [4.64, 8.01, 23.6], [2.7, 8.39, 23.62], [2.62, 8.24, 21.58], [-0.44, 0.73, 21.53]], "relaxed_positions_A": [[-2.59, 8.39, 6.52], [0.01, 2.64, 6.51], [0.0, 14.65, 7.18], [2.61, 3.74, 7.18], [2.6, 6.49, 8.09], [0.0, 4.54, 8.09], [-3.9, 9.2, 9.03], [-1.29, 9.2, 9.03], [2.61, 4.65, 9.88], [0.0, 6.39, 9.88], [0.0, 3.68, 10.84], [-2.6, 7.36, 10.84], [-2.6, 10.12, 11.75], [0.0, 0.92, 11.75], [1.3, 5.52, 12.67], [3.9, 5.52, 12.67], [-2.6, 8.28, 13.59], [0.0, 2.76, 13.59], [0.0, 0.0, 14.51], [2.6, 3.68, 14.51], [2.55, 6.43, 15.47], [0.01, 4.62, 15.47], [1.26, 1.94, 16.28], [-1.31, 9.2, 16.47], [2.61, 4.5, 17.36], [-0.05, 6.61, 17.28], [0.01, 3.53, 18.21], [-2.95, 7.36, 17.81], [-2.85, 9.72, 19.58], [-0.07, 0.78, 19.49], [1.02, 5.51, 19.75], [-1.4, 12.59, 19.77], [2.61, 8.39, 6.52], [0.01, 9.99, 6.51], [0.0, 7.29, 7.18], [-2.6, 3.74, 7.18], [-2.6, 6.49, 8.09], [0.0, 11.9, 8.09], [1.31, 9.2, 9.03], [-1.29, 1.84, 9.03], [-2.6, 4.65, 9.88], [0.0, 13.75, 9.88], [0.0, 11.04, 10.84], [2.6, 7.36, 10.84], [2.6, 10.12, 11.75], [0.0, 8.28, 11.75], [1.3, 12.88, 12.67], [-1.3, 5.52, 12.67], [2.6, 8.28, 13.59], [0.0, 10.12, 13.59], [0.0, 7.36, 14.51], [2.6, 11.04, 14.51], [-2.61, 6.38, 15.33], [0.01, 11.95, 15.39], [1.31, 9.17, 16.35], [3.87, 9.14, 16.4], [-2.44, 4.61, 17.23], [-0.21, 13.78, 17.19], [0.16, 11.04, 18.09], [2.58, 7.41, 18.26], [2.86, 10.36, 19.54], [0.58, 8.78, 19.56], [1.41, 12.94, 19.8], [-1.4, 7.17, 19.89], [-3.17, 9.75, 31.77], [2.33, 4.44, 32.01], [0.01, 2.8, 29.97], [-3.17, 9.75, 29.87], [-3.17, 9.75, 27.84], [0.01, 2.8, 27.84], [0.02, 2.91, 25.89], [-3.17, 9.75, 25.8], [-3.08, 9.83, 23.72], [0.04, 2.8, 23.74], [-0.01, 2.93, 21.77], [-3.14, 9.72, 21.63], [-0.86, 11.39, 31.77], [-0.56, 13.43, 32.01], [2.32, 4.43, 29.97], [-0.85, 11.38, 29.87], [-0.86, 11.39, 27.84], [2.32, 4.44, 27.84], [2.17, 4.43, 25.92], [-0.94, 11.5, 25.84], [-0.97, 11.34, 23.84], [2.31, 4.5, 23.85], [2.32, 4.33, 21.92], [-0.91, 11.51, 21.73], [1.46, 13.02, 31.77], [-3.45, 7.71, 32.01], [-0.57, 13.43, 29.97], [1.46, 13.02, 29.87], [1.45, 13.02, 27.84], [-0.57, 13.43, 27.84], [-0.38, 13.58, 25.87], [1.54, 12.92, 25.82], [-3.65, 5.73, 23.79], [-0.54, 13.45, 23.84], [-0.47, 13.63, 21.9], [1.5, 12.97, 21.81], [-1.43, 7.3, 31.77], [-1.14, 9.34, 32.01], [-3.46, 7.7, 29.97], [-1.43, 7.29, 29.87], [-1.44, 7.3, 27.84], [-3.46, 7.71, 27.84], [-3.59, 7.6, 25.88], [-1.45, 7.29, 25.85], [-1.58, 7.17, 23.84], [-3.51, 7.79, 23.82], [-3.58, 7.7, 21.86], [-1.45, 7.24, 21.88], [0.88, 8.93, 31.77], [1.17, 10.98, 32.01], [-1.15, 9.34, 29.97], [0.88, 8.93, 29.87], [0.87, 8.93, 27.84], [-1.15, 9.34, 27.84], [-1.08, 9.48, 25.82], [0.85, 8.95, 25.77], [0.96, 8.93, 23.68], [-1.12, 9.27, 23.81], [-1.08, 9.47, 21.89], [0.88, 8.89, 21.62], [3.19, 10.57, 31.77], [-1.72, 5.26, 32.01], [1.17, 10.97, 29.97], [3.19, 10.56, 29.87], [3.19, 10.57, 27.84], [1.16, 10.98, 27.84], [0.98, 10.91, 25.86], [3.16, 10.52, 25.78], [3.2, 10.54, 23.6], [1.15, 10.98, 23.78], [0.94, 10.9, 21.84], [3.12, 10.49, 21.57], [0.3, 4.85, 31.77], [0.59, 6.89, 32.01], [-1.72, 5.25, 29.97], [0.3, 4.84, 29.87], [0.3, 4.84, 27.84], [-1.73, 5.25, 27.84], [-1.61, 5.08, 25.9], [0.3, 4.93, 25.79], [0.34, 4.8, 23.7], [-1.68, 5.17, 23.8], [-1.59, 5.1, 21.84], [0.38, 4.89, 21.66], [2.61, 6.48, 31.77], [2.91, 8.53, 32.01], [0.59, 6.88, 29.97], [2.61, 6.48, 29.87], [2.61, 6.48, 27.84], [0.59, 6.89, 27.84], [0.77, 7.02, 25.89], [2.69, 6.45, 25.78], [2.61, 6.51, 23.67], [0.56, 6.87, 23.87], [0.67, 6.93, 21.94], [2.66, 6.34, 21.47], [4.92, 8.12, 31.77], [0.01, 2.8, 32.01], [2.9, 8.52, 29.97], [4.93, 8.11, 29.87], [4.92, 8.12, 27.84], [2.9, 8.52, 27.84], [2.79, 8.44, 25.91], [-0.33, 0.86, 25.78], [4.86, 8.17, 23.67], [2.91, 8.54, 23.74], [2.86, 8.3, 21.76], [-0.31, 0.89, 21.54]], "largest_force_eV_per_A": 0.086}, "notes_on_the_results": {"warnings": ["The joined cell has rearranged, moving an atom of Nb in Nb₃Au by 1.7 Å, and another search could end elsewhere."]}, "run_times": ["structure search with the learned potential PET-MAD and D3 (172 atoms): 376 s on 16 vCPUs (Intel Xeon).", "r²SCAN+rVV10 relaxation of a slab in our DFT code, 10 runs (64 to 172 atoms): 90 to 1,157 s each on 16 vCPUs (AMD EPYC, Intel Xeon).", "r²SCAN+rVV10 single point of a slab in our DFT code, 5 runs (64 to 172 atoms): 52 to 636 s each on 16 vCPUs (AMD EPYC, Intel Xeon).", "r²SCAN+rVV10 single point of a slab in our DFT code, 2 runs (172 atoms): 209 to 300 s each on 60 vCPUs (Intel Xeon)."]}